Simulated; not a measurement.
{"formula": "Yb4OCl6", "space_group": "P6_3mc", "property": "Bader charges", "method": {"name": "r²SCAN, with Bader's analysis of the density", "program": "our DFT code", "known_error": "In our tests on over 100 crystals, our DFT code's and VASP's mean charges of an element differed by 0.01 e in the median, and by about 0.3 e at most, in perchlorates, where our DFT code's match a calculation with all the electrons."}, "notes": ["A Bader charge is not an oxidation state: in a salt it's usually smaller, and in an alloy it also counts how the atoms share the space.", "Our own script averages the atoms' charges, and gives any maximum of the density on a bond between two like atoms of a non-metal or metalloid to those atoms.", "The values leave out spin–orbit coupling.", "The remaining notes are on the crystal's structure and ground state.", "r²SCAN binds trivalent Yb too weakly, by about 0.6 eV for each Yb atom beyond its usual error, and divalent YbCl₂ by 0.4, in our tests against measurement.", "r²SCAN puts ytterbium's filled 4f states too high, so the real gap may be much wider than r²SCAN's.", "With spin–orbit coupling a gap in r²SCAN is usually too narrow, so it needn't be nearer the real one than the gap without."], "caution": "The crystal's structure or ground state is in some doubt; see the notes after the results.", "structure": {"cell": {"a": 9.051, "c": 6.819}, "sites": [["Yb", "2b", "1/3", "2/3", 0], ["Yb", "6c", 0.1976, 0.8024, 0.4334], ["O", "2b", "1/3", "2/3", 0.3256], ["Cl", "6c", 0.1384, 0.8616, 0.0464], ["Cl", "6c", 0.4643, 0.5357, 0.7213]], "relaxed_in": "r²SCAN", "starting_structure": "a calculated one from the Materials Project"}, "values": {"mean_charges_e": {"Yb": 1.6, "O": -1.45, "Cl": -0.83}, "mean_basin_volumes_Å3": {"Yb": 16.0, "O": 13.8, "Cl": 27.2}}, "ground_state": {"method": "r²SCAN", "program": "our DFT code", "energy_above_hull_meV_per_atom": 0, "magnetic_order": "none"}, "notes_on_the_results": {"notes": ["The remaining notes are on the crystal's structure and ground state.", "The ground state's band edges weren't searched for again with spin–orbit coupling, so its gap with that may be too wide."]}, "run_times": {"this_property": ["Our DFT code, r²SCAN single point with Bader charges (22 atoms, 96 k-points): 80 s on 4 vCPUs (AMD EPYC)."]}}